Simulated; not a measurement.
{"formula": "EuRh6Si4", "space_group": "P-6m2", "property": "Mössbauer parameters", "of": {"nucleus": "151Eu"}, "method": {"name": "r²SCAN", "program": "dft", "known_error": "In our tests its isomer shifts missed 26 measured ones by 1.3 mm/s on average, of a range of 14."}, "notes": ["The parameters are for atoms at rest. Velocities are for the γ ray of 21.54 keV. The coupling is eQVzz, for the ground level's tabulated quadrupole moment Q of +903 mb (Stone, IAEA, INDC(NDS)-0833, 2021).", "The isomer shift is against EuF₃, from the density at the nucleus by a straight line that is fitted to the measured shifts of 26 sites. It spreads the shifts of Eu(II) about half as widely again as they are measured. For Eu(III) it has held only in oxides and a fluoride. Beside Cl and Br, r²SCAN left that ion partly divalent, and its shift 4 mm/s too low. We haven't compared this nucleus's calculated couplings with measured ones.", "Spin–orbit coupling is left out, which can move the gradients at and beside Eu. In our tests it moved some heavy elements' by next to nothing, and Bi's in Bi₂Se₃ by over half.", "The gradients are those of the magnetic state, whose order, uneven filling of the orbitals or slight distortion can give a site a gradient or an asymmetry that the structure's symmetry forbids.", "In a metal, Eu that is really trivalent or of intermediate valence can come out too nearly divalent, with a shift that is several mm/s too low.", "The remaining notes are on the crystal's structure and ground state.", "r²SCAN puts Eu's filled 4f levels too high, which narrows the gap of a compound of divalent Eu or closes it, and its volume can be 5% too small. It also binds trivalent Eu too weakly, by about 0.6 eV for each Eu atom beyond its usual error, in our test against measurement.", "r²SCAN can choose the wrong magnetic order in a metal."], "caution": "The crystal's structure or ground state is in some doubt; see the notes after the results.", "values": {"sites": {"Eu": {"isomer_shift_mm_per_s": -5.4, "quadrupole_coupling_mm_per_s": -8.2, "Vzz_1e21_V_per_m2": -6.53, "asymmetry": 0, "Vzz_axis": "along c"}}}, "structure": {"cell": {"a": 7, "c": 3.775}, "sites": [["Eu", "1a", 0, 0, 0], ["Rh", "3j", 0.5331, 0.4669, 0], ["Rh", "3k", 0.2002, 0.7998, 0.5], ["Si", "1c", "1/3", "2/3", 0], ["Si", "3k", 0.7977, 0.2023, 0.5]], "relaxed_in": "r²SCAN", "starting_structure": "a guess, made by putting other elements into another crystal's structure, and relaxing or resizing it with learned potentials"}, "ground_state": {"method": "r²SCAN", "program": "dft", "energy_above_hull_meV_per_atom": 0, "magnetic_order": "ferromagnetic", "kind_of_order_is_decided_in_this_method": false}, "notes_on_the_results": {"notes": ["No hyperfine field is given, since in our tests at Eu and Gd its contact part was 3 to 8 times the whole measured field.", "The remaining notes are on the crystal's structure and ground state.", "The magnetic order is undecided, since the lowest states are too close to rank with confidence."]}, "run_times": {"this_property": ["r²SCAN single point with electric field gradients (11 atoms, 1,377 k-points, spin-polarised): 69 s on 16 vCPUs (Intel Xeon).", "r²SCAN single point with electric field gradients (11 atoms, 637 k-points, spin-polarised): 2.3 min on 4 vCPUs (Intel Xeon).", "Together these used 28 vCPU-minutes."]}}